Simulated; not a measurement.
{"formula": "Ba2Zn3", "space_group": "Immm", "property": "Bader charges", "method": {"name": "r²SCAN, with Bader's analysis of the density", "program": "our DFT code", "known_error": "In our tests on over 100 crystals, our DFT code's and VASP's mean charges of an element differed by 0.01 e in the median, and by about 0.3 e at most, in perchlorates, where our DFT code's match a calculation with all the electrons."}, "notes": ["Sites are numbered by element in the order of the structure's list, and are given only where an element's atoms differ by 0.05 e or more.", "A Bader charge is not an oxidation state: in a salt it's usually smaller, and in an alloy it also counts how the atoms share the space.", "Our own script averages the atoms' charges, and gives any maximum of the density on a bond between two like atoms of a non-metal or metalloid to those atoms.", "Electrons between the atoms, as in an electride, count as an atom's unless the density has a maximum there."], "values": {"mean_charges_e": {"Ba": 1.05, "Zn": -0.7}, "charges_of_unlike_sites_e": {"Zn1": -0.6, "Zn2": -0.75}, "mean_basin_volumes_Å3": {"Ba": 32.6, "Zn": 27.9}}, "structure": {"cell": {"a": 4.5, "b": 6.298, "c": 10.504}, "sites": [["Ba", "4i", 0, 0, 0.3243], ["Zn", "2b", 0, 0.5, 0.5], ["Zn", "4g", 0, 0.1996, 0]], "relaxed_in": "r²SCAN", "starting_structure": "a calculated one from the Alexandria database"}, "ground_state": {"method": "r²SCAN", "program": "our DFT code", "energy_above_hull_meV_per_atom": 0, "magnetic_order": "none"}, "run_times": {"this_property": ["Our DFT code, r²SCAN single point with Bader charges (5 atoms, 648 k-points): 17 s on 4 vCPUs (AMD EPYC)."]}}